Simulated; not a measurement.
{"material": "Pd₂In with Co on 6 of 16 Pd sites and Pb on 4 of 8 In sites", "family": "alloyed compounds of solder joints and wire bonds", "design": {"compound": "Pd2In", "pad_additive": "Co", "pad_percent": 40, "solder_additive": "Pb", "solder_percent": 50}, "method": "r²SCAN with PAW at 550 eV and 0.25 eV of Methfessel–Paxton smearing, on a k-mesh that stands for a block about 54 Å wide (80 Å for cells of up to eight atoms). The cell and atoms are relaxed within their starting symmetry, from a measured structure or a listed one that a learned potential may have relaxed. Additives sit where the learned potential PET-MAD, by relaxing candidates, finds them lowest. The elements and rivals were relaxed beforehand in the same way. Where a crystal has no moments and its bands overlap by under 0.4 eV, its gap is given too, in r²SCAN and HSE06, without spin–orbit coupling.", "check_against_measurements": {"summary": "For plain compounds the change of volume passed its check against diffraction, where differences between two missed by 1.6 percentage points (root mean square, 106 crystals), or 2.1 for those of Fe and Co (19). So did an additive's effect on it in alloys without Fe or Co, missing by 0.8 in 10 series. The heat was compared with calorimetry on 52 crystals, and on 11 additions, whose effects it missed by 3.7 kJ for each mole of atoms, against a bar of 2.5, and the energy above rivals is unchecked.", "properties": {"change of volume": {"bar": "missed, with an error in an additive's effect of 1.01 percentage points in alloys with Fe or Co, the only ones that missed, against a bar of 1 and 1.7 for predicting no change", "least_change_taken_as_resolved": "2.2 percentage points"}, "heat of reaction": {"bar": "missed, with an error in a change of 11 kJ for each mole of atoms, against a bar of 8 and 27 for predicting no change", "least_change_taken_as_resolved": "11.1 kJ/mol of atoms"}}}, "no_result": "The electrons did not reach self-consistency.", "run_times": ["search of arrangements with the learned potential PET-MAD (24 atoms): 201 s on 16 vCPUs (AMD EPYC).", "a step, with no result: 4,785 s on 16 vCPUs (Intel Xeon)."]}